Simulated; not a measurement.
{"formula": "C10Cl8", "space_group": "P2_1/c", "property": "point defect", "of": {"defect": "S on Cl's site", "site": ["Cl", "4e", 0.4748, 0.4986, 0.156]}, "method": {"name": "HSE06 supercell at one k-point, with the atoms held where r²SCAN+rVV10 left them after a search in PBEsol, and corrected for its size", "program": "VASP 6.6.1, with our DFT code for the band gap and the permittivities, and pydefect 0.10.1 for the correction"}, "notes": ["Only the nearest neighbours are listed, so longer bonds may be left out.", "The remaining notes are on the crystal's structure and ground state.", "In a crystal of molecules, the gap in r²SCAN+rVV10 was typically 35 to 45% narrower than by G₀W₀ in our tests."], "caution": "Some of these results are doubtful; see the notes after them.", "values": {"host_band_gap_eV": 2.91, "stable_charges": [0, -1], "transition_levels": [{"charges": "0/-1", "above_valence_band_eV": 1.76, "below_conduction_band_eV": 1.15}]}, "structure": {"cell": {"a": 9.655, "b": 7.086, "c": 19.317, "beta": 111.02}, "sites": [["C", "4e", 0.0334, 0.1245, 0.2373], ["C", "4e", 0.0578, 0.1752, 0.1162], ["C", "4e", 0.0946, 0.6797, 0.4181], ["C", "4e", 0.1075, 0.1294, 0.316], ["C", "4e", 0.1248, 0.1243, 0.1924], ["C", "4e", 0.1238, 0.6185, 0.3006], ["C", "4e", 0.1855, 0.6376, 0.3769], ["C", "4e", 0.2596, 0.1053, 0.3477], ["C", "4e", 0.277, 0.0723, 0.2267], ["C", "4e", 0.3433, 0.0636, 0.3029], ["Cl", "4e", 0.0176, 0.1822, 0.3759], ["Cl", "4e", 0.1608, 0.2435, 0.5662], ["Cl", "4e", 0.1757, 0.7356, 0.5099], ["Cl", "4e", 0.2454, 0.5694, 0.2563], ["Cl", "4e", 0.3487, 0.1178, 0.4417], ["Cl", "4e", 0.3726, 0.6151, 0.4226], ["Cl", "4e", 0.3777, -0.0074, 0.1754], ["Cl", "4e", 0.4748, 0.4986, 0.156]], "relaxed_in": "r²SCAN+rVV10", "starting_structure": "a measured one from the Crystallography Open Database"}, "ground_state": {"method": "r²SCAN+rVV10", "program": "our DFT code", "energy_above_hull_meV_per_atom": 128, "magnetic_order": "none"}, "notes_on_the_results": {"notes": ["Charges from +1 to −1 were calculated, in a supercell of 144 atoms whose images lie 12.0 Å apart. There, at one mean-value k-point, away from Γ, VASP relaxed eleven defect structures with PBEsol, and then, with r²SCAN+rVV10, the best at each charge that the defect held. A relaxation stops, often at its first step in the second functional, once it is predicted to gain under 4 meV more in the first or 8 meV in the second, and that gain is counted. One that runs out of steps may have up to 50 meV left. The size correction (after Kumagai and Oba) uses a static permittivity of 2.4 to 4.3 by axis. Of three sites it is on the one that is lowest at a charge of −1, by 0.06 and 0.19 eV in PBEsol. Its other charges were started only there, and on another site its levels may differ. Of the eight sites that Cl has, only three were calculated.", "VASP then ran HSE06 on two of the defect's structures and on the perfect cell, with the atoms held. Those are the states that were stable in r²SCAN or might become so, and the hybrid hasn't tested any other charge. The valence-band top is the perfect cell's highest level, moved by r²SCAN's step from its k-point to the true top, and the gap of 2.9 eV is HSE06's by our DFT code.", "As the Fermi level rises through the gap, the defect's charge goes from 0 to −1. (0/−1) lies 1.76 eV above the valence-band top and 1.15 eV below the conduction-band bottom. No positive state was found to be stable in the gap.", "Counting from the valence-band top, the study from r²SCAN+rVV10's energies, in the same gap, has (0/−1) at 1.70 eV.", "At a charge of −1, it has 1 C at 1.69 Å, where Cl had 1 C at 1.71 Å. At a charge of 0, with one unpaired electron and 50% of the atoms' spin on one S and one C, it has 1 C at 1.68 Å, where Cl had 1 C at 1.71 Å.", "HSE06 often makes so wide a gap too narrow, by a few tenths of an eV or, in the widest, by over 2 eV, so levels may lie further from one edge or both than is given, and one just inside the true gap may be missed."], "on_the_method": {"known_error": "Only two deep acceptors' levels were checked, which were 0.06 and 0.13 eV deeper than measured."}}, "run_times": {"this_property": ["Our DFT code, r²SCAN single point, 2 runs (72 atoms): 8 s (8 k-points) and 27 s (36 k-points) on 16 vCPUs (Intel Xeon).", "Our DFT code, r²SCAN single point with band energies, 4 runs (72 atoms): from 30 s (18 k-points, bands at 4 k-points) to 74 s (8 k-points, bands at 38 k-points) on 16 vCPUs, summing to 3.6 min.", "Our DFT code, HSE06 single point with band energies (72 atoms, 4 k-points, bands at 3 k-points): 4.3 min on 32 vCPUs (Intel Xeon).", "Our DFT code, r²SCAN DFPT Γ-point phonons, permittivity and Born charges with their ground state (72 atoms, 12 k-points, further k-points of its own for the field's response): 8.0 min on 16 vCPUs (Intel Xeon).", "pydefect, finite-size charge corrections, 11 runs: 2 to 3 s each on 4 vCPUs (AMD EPYC), summing to 25 s.", "Its runs, timed or not, include those on the perfect crystal, and the semilocal search for the defect's structures."]}}